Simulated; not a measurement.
{"material": "R-3m PdCoO₂(01-15) on Cmcm LaRh(010)", "family": "joints between two conductors", "design": {"substrate": "LaRh", "film": "PdCoO2", "fit": 1}, "method": "One abrupt interface between two stoichiometric slabs in vacuum, at 0 K, with the film strained to the substrate. Indices are on the axes of each space group's standard setting. Each crystal was relaxed beforehand in r²SCAN+rVV10 in VASP. The learned potential PET-MAD ranked its faces and endings, and with D3 chose the arrangement, and but for magnetic metals and some other magnets set the film's thinning and inner displacements and each slab's far face, which DFT holds as they are. r²SCAN+rVV10 in our DFT code (PAW, 480 eV, dipole correction) relaxed up to 6 Å on each side of the interface, and the same atoms of each slab alone, for up to three pairs of endings. The values are those of the pair with the highest work of separation less the cost of its two cuts, which is the potential's less what the bare slabs gain in DFT.", "check_against_measurements": {"summary": "The works were compared with published values for 30 pairs. The 6 pairs of solid elements, whose values rest on estimated surface energies, were 0.27 J/m² off (root mean square), but the 24 of a metal on a carbide, nitride or boride, mostly measured as liquid drops and then raised by 28% (the median by which the solid metals' calculated surface energies exceed their liquids' measured surface tensions), were 1.3 J/m² too high on average, and their differences hardly beat predicting none (1.15 against 1.26 J/m²). The work functions of 41 faces, nearly all of elements, were 0.31 eV off, and 0.11 eV too low on average. Works between other compounds, and the distance, are unchecked. About a fifth of the library was added after this comparison: most of its magnets, ordered alloys and semimetals, every crystal of over 24 atoms, and those with Pr, Nd or a noble gas.", "properties": {"work of separation": {"bar": "missed, with an error in a change of 1.18 J/m², against a bar of 0.45 and 1.44 for predicting no change", "least_change_taken_as_resolved": "1.45 J/m²"}, "contact potential": {"bar": "missed, with an error in a change of 0.41 eV, against a bar of 0.30 and 0.82 for predicting no change", "least_change_taken_as_resolved": "0.45 eV"}}}, "warnings": ["Nothing tests how far the two crystals would react in time, or whether this interface could be grown. Other faces, endings or oxygen contents can give very different values."], "caution": "Some of these results are doubtful; see the notes after them.", "substrate": {"formula": "LaRh", "space_group": "Cmcm", "lattice_lengths_A": [3.966, 11.513, 4.098], "face": "(010)", "cells_in_the_ending": 1, "outer_planes_before_relaxing": "La, Rh at 0.6 Å, Rh at 2.6 Å", "on_the_relaxed_bare_face": "each element's outermost atom lies at a depth of 0.0 Å for La and 0.6 Å for Rh", "bare_work_function_eV": 2.8}, "film": {"formula": "PdCoO2", "space_group": "R-3m", "lattice_lengths_A": [2.817, 2.817, 17.74], "face": "(01-15)", "cells_in_the_ending": 1, "outer_planes_before_relaxing": "Pd, CoO₂ at 1.0 Å, Pd at 2.0 Å, CoO₂ at 3.0 Å", "on_the_relaxed_bare_face": "each element's outermost atom lies at a depth of 0.0 Å for Pd, 0.7 Å for O and 0.9 Å for Co", "note": "The lattice lengths are the unstrained crystal's, and the bare levels the strained film's.", "bare_work_function_eV": 4.31}, "fit": "4 cells of PdCoO₂(01-15) on 5 of LaRh(010), with [2-1-10] along [10-1], in 81.3 Å² and 136 atoms; the film is strained by +2.1% and −1.6% in the plane and −0.1% along its normal", "values": {"work_of_separation_J_per_m2": 2.91, "shortest_distance_across_A": 1.96, "contact_potential_eV": 1.5}, "standard_errors": {}, "definitions": {"work_of_separation_J_per_m2": "The energy to part the interface into two relaxed slabs, with the film still strained.", "shortest_distance_across_A": "The shortest distance between an atom of the substrate and one of the film.", "contact_potential_eV": "The film's work function less the substrate's, on the bare faces that join."}, "search": ["the learned potential PET-MAD, with D3's dispersion, relaxed 32 placings of 2 pairs of endings, and has a work of separation of 3.17 J/m² for this one", "LaRh ends, before relaxing and in one cell of its face, in La, Rh at 0.6 Å, Rh at 2.6 Å", "PdCoO₂ ends, before relaxing and in one cell of its face, in Pd, CoO₂ at 1.0 Å, Pd at 2.0 Å, CoO₂ at 3.0 Å"], "other_endings": ["in the same DFT with PdCoO₂ ending in CoO₂, Pd at 1.1 Å, CoO₂ at 2.1 Å, which ranks 0.30 J/m² behind: contact potential +2.95 eV and work of separation 2.61 J/m², with a bare work function of 5.75 eV for PdCoO₂ and O–Rh nearest across (its joined cell's furthest atom, of La, moved 0.90 Å; less sure, for the start of a reaction or of mixing)"], "bonding": "shortest distance across 1.96 Å (O–Rh, the film's atom first); contacts within 1.17 times their covalent radii and 0.7 Å of both atoms' shortest: O–Rh 1.2 per nm² at 1.96 Å, O–La 7.4 per nm² at 2.39–2.84 Å, Co–La 3.7 per nm² at 2.51–3.16 Å, Pd–Rh 6.2 per nm² at 2.61–2.93 Å, Pd–La 14.8 per nm² at 2.65–3.16 Å, Co–Rh 1.2 per nm² at 3.12 Å", "structure": {"cell_A": [[3.966, 4.098, 0.0], [-11.898, 8.196, 0.0], [0.0, 0.0, 34.56]], "symbols": "La Rh Rh La La Rh Rh La La Rh Rh La La Rh Rh La La Rh Rh La La Rh Rh La La Rh Rh La La Rh Rh La La Rh Rh La La Rh Rh La O Co O Pd O Co O Pd O Co O Pd O Co O Pd O Co O Pd O Co O Pd O Co O Pd O Co O Pd O Co O Pd O Co O Pd O Co O Pd O Co O Pd O Co O Pd O Co O Pd O Co O Pd O Co O Pd O Co O Pd O Co O Pd O Co O Pd O Co O Pd O Co O Pd O Co O Pd O Co O Pd O Co O Pd", "substrate_atoms": 40, "positions_from_the_learned_potential_A": [[-5.95, 9.22, 6.54], [-7.94, 7.17, 7.11], [-7.93, 9.22, 9.11], [-9.92, 7.17, 9.64], [-8.01, 9.29, 12.07], [-5.91, 9.46, 13.67], [-5.89, 9.23, 16.16], [-7.83, 7.17, 15.47], [-1.99, 5.13, 6.54], [-3.98, 3.07, 7.11], [-3.97, 5.12, 9.11], [-1.99, 7.17, 9.64], [-3.92, 5.11, 12.04], [-1.84, 7.15, 12.56], [-1.91, 5.1, 14.56], [-3.91, 3.09, 15.33], [-5.95, 5.13, 6.54], [-3.98, 7.17, 7.11], [-3.97, 9.22, 9.11], [-5.95, 7.17, 9.64], [-3.81, 9.31, 12.05], [-5.86, 7.08, 12.52], [-5.86, 5.11, 14.52], [-3.81, 7.12, 14.9], [-9.92, 9.22, 6.54], [-7.94, 11.27, 7.11], [-0.0, 1.02, 9.11], [1.98, 3.08, 9.64], [-0.14, 1.05, 12.29], [1.84, 2.66, 13.16], [-9.94, 7.92, 13.2], [-8.05, 11.14, 15.29], [1.98, 5.13, 6.54], [-0.01, 3.07, 7.11], [-0.0, 5.12, 9.11], [-1.99, 3.08, 9.64], [-0.01, 4.97, 12.25], [-2.1, 3.14, 12.63], [1.82, 5.11, 14.3], [-0.2, 3.48, 16.22], [-2.05, 7.19, 28.02], [-2.21, 5.35, 27.81], [-6.29, 9.62, 27.78], [-3.1, 8.34, 26.86], [-2.05, 5.18, 26.0], [-6.13, 9.44, 25.92], [-4.25, 9.59, 25.79], [-3.17, 6.39, 24.88], [-6.04, 9.33, 24.02], [-4.17, 9.49, 23.9], [-4.28, 7.6, 23.76], [-1.2, 6.44, 22.89], [-4.08, 9.38, 22.01], [-4.18, 7.48, 21.88], [-2.31, 7.64, 21.75], [-9.18, 6.52, 20.92], [-4.06, 7.35, 20.0], [-2.2, 7.51, 19.86], [-2.3, 5.62, 19.69], [-5.22, 8.6, 19.0], [-2.03, 7.37, 17.96], [-2.18, 5.49, 17.73], [-0.31, 5.65, 17.51], [-3.34, 8.73, 16.97], [-4.03, 5.14, 28.02], [-4.19, 3.3, 27.81], [-8.27, 7.57, 27.78], [-5.09, 6.29, 26.86], [-4.03, 3.13, 26.0], [-8.11, 7.39, 25.92], [-6.24, 7.54, 25.79], [-5.15, 4.34, 24.88], [-8.02, 7.28, 24.02], [-6.16, 7.44, 23.9], [-6.26, 5.55, 23.76], [-3.18, 4.39, 22.89], [-6.07, 7.33, 22.01], [-6.17, 5.43, 21.88], [-4.29, 5.6, 21.75], [-7.2, 8.56, 20.92], [-6.06, 5.31, 20.0], [-4.17, 5.46, 19.86], [-4.31, 3.59, 19.84], [-7.23, 6.57, 18.96], [-4.06, 5.28, 17.96], [-4.14, 3.41, 17.93], [-2.3, 3.59, 17.52], [-5.35, 6.66, 17.0], [-8.0, 11.28, 28.02], [-8.16, 9.45, 27.81], [-0.34, 5.52, 27.78], [2.85, 4.24, 26.86], [-8.0, 9.27, 26.0], [-0.18, 5.34, 25.92], [1.7, 5.49, 25.79], [-9.11, 10.48, 24.88], [-0.09, 5.23, 24.02], [1.77, 5.39, 23.9], [1.67, 3.5, 23.76], [-7.15, 10.54, 22.89], [1.87, 5.28, 22.02], [1.76, 3.39, 21.88], [-8.27, 11.75, 21.73], [-3.21, 2.41, 20.94], [1.83, 3.31, 19.99], [-8.19, 11.66, 19.85], [-8.33, 9.78, 19.78], [0.73, 4.53, 18.86], [-8.09, 11.52, 17.89], [-8.16, 9.58, 17.91], [-6.34, 9.83, 17.98], [2.53, 4.83, 16.78], [-9.98, 9.24, 28.02], [-10.14, 7.4, 27.81], [-2.32, 3.47, 27.78], [0.86, 2.19, 26.86], [-9.98, 7.23, 26.0], [-2.16, 3.29, 25.92], [-0.29, 3.45, 25.79], [-11.1, 8.44, 24.88], [-2.08, 3.18, 24.02], [-0.21, 3.34, 23.9], [-0.31, 1.45, 23.76], [-9.13, 8.49, 22.89], [-0.11, 3.24, 22.02], [-0.23, 1.34, 21.88], [-10.25, 9.7, 21.73], [-1.22, 4.44, 20.88], [-0.16, 1.26, 19.99], [-10.19, 9.62, 19.84], [-10.29, 7.73, 19.77], [-1.27, 2.47, 18.88], [-10.05, 9.49, 17.84], [-10.14, 7.6, 17.89], [-8.3, 7.74, 17.76], [-10.23, 9.26, 15.58]], "relaxed_positions_A": [[-5.95, 9.22, 6.54], [-7.94, 7.17, 7.11], [-7.93, 9.22, 9.11], [-9.92, 7.17, 9.64], [-8.06, 9.32, 12.25], [-5.92, 9.43, 13.82], [-5.9, 9.25, 16.3], [-7.82, 7.18, 15.65], [-1.99, 5.13, 6.54], [-3.98, 3.07, 7.11], [-3.97, 5.12, 9.11], [-1.99, 7.17, 9.64], [-3.93, 5.07, 12.13], [-1.93, 7.19, 12.73], [-1.98, 5.08, 14.82], [-4.04, 3.16, 15.6], [-5.95, 5.13, 6.54], [-3.98, 7.17, 7.11], [-3.97, 9.22, 9.11], [-5.95, 7.17, 9.64], [-3.83, 9.34, 12.12], [-5.87, 7.06, 12.73], [-5.86, 5.15, 14.74], [-3.8, 7.15, 15.06], [-9.92, 9.22, 6.54], [-7.94, 11.27, 7.11], [-0.0, 1.02, 9.11], [1.98, 3.08, 9.64], [-0.09, 1.1, 12.39], [1.82, 2.57, 13.46], [-9.97, 7.87, 13.43], [-8.06, 11.36, 15.74], [1.98, 5.13, 6.54], [-0.01, 3.07, 7.11], [-0.0, 5.12, 9.11], [-1.99, 3.08, 9.64], [-0.13, 5.09, 12.32], [-2.14, 3.2, 12.85], [1.84, 5.04, 14.2], [-0.26, 3.45, 16.25], [-1.94, 7.03, 28.22], [-2.1, 5.19, 28.01], [-6.18, 9.46, 27.98], [-2.99, 8.18, 27.06], [-1.94, 5.02, 26.2], [-6.02, 9.28, 26.12], [-4.14, 9.43, 25.99], [-3.06, 6.23, 25.08], [-5.93, 9.17, 24.22], [-4.07, 9.33, 24.1], [-4.17, 7.44, 23.96], [-1.09, 6.28, 23.09], [-3.97, 9.22, 22.21], [-4.07, 7.32, 22.09], [-2.2, 7.48, 21.96], [-9.06, 6.35, 21.12], [-3.95, 7.18, 20.22], [-2.09, 7.35, 20.07], [-2.2, 5.46, 19.9], [-5.09, 8.43, 19.24], [-1.99, 7.27, 18.16], [-2.14, 5.38, 17.92], [-0.26, 5.52, 17.75], [-3.29, 8.7, 17.16], [-3.92, 4.98, 28.22], [-4.08, 3.14, 28.01], [-8.16, 7.41, 27.98], [-4.98, 6.13, 27.06], [-3.92, 2.97, 26.2], [-8.0, 7.23, 26.12], [-6.13, 7.38, 25.99], [-5.04, 4.18, 25.08], [-7.92, 7.12, 24.22], [-6.05, 7.28, 24.1], [-6.15, 5.39, 23.96], [-3.08, 4.23, 23.09], [-5.95, 7.17, 22.21], [-6.06, 5.27, 22.09], [-4.18, 5.43, 21.96], [-7.09, 8.39, 21.12], [-5.96, 5.16, 20.22], [-4.07, 5.3, 20.07], [-4.2, 3.43, 20.01], [-7.11, 6.41, 19.19], [-4.01, 5.18, 18.16], [-4.09, 3.3, 18.11], [-2.24, 3.48, 17.76], [-5.29, 6.65, 17.2], [-7.89, 11.12, 28.22], [-8.05, 9.29, 28.01], [-0.23, 5.36, 27.98], [2.96, 4.08, 27.06], [-7.89, 9.11, 26.2], [-0.07, 5.18, 26.12], [1.8, 5.33, 25.99], [-9.01, 10.33, 25.08], [0.02, 5.07, 24.22], [1.88, 5.23, 24.1], [1.78, 3.34, 23.96], [-7.04, 10.38, 23.09], [1.97, 5.12, 22.21], [1.86, 3.24, 22.07], [-8.16, 11.59, 21.94], [-3.11, 2.25, 21.12], [1.93, 3.15, 20.17], [-8.09, 11.49, 20.05], [-8.22, 9.6, 19.98], [0.81, 4.37, 19.05], [-7.96, 11.33, 18.13], [-8.03, 9.42, 18.12], [-6.2, 9.63, 18.19], [2.18, 5.09, 16.78], [-9.87, 9.08, 28.22], [-10.03, 7.24, 28.01], [-2.21, 3.31, 27.98], [0.97, 2.03, 27.06], [-9.87, 7.07, 26.2], [-2.06, 3.13, 26.12], [-0.18, 3.29, 25.99], [-10.99, 8.28, 25.08], [-1.97, 3.02, 24.22], [-0.1, 3.18, 24.1], [-0.2, 1.29, 23.96], [-9.02, 8.33, 23.09], [-0.01, 3.08, 22.21], [-0.12, 1.19, 22.07], [-10.15, 9.54, 21.93], [-1.12, 4.28, 21.07], [-0.06, 1.09, 20.17], [-10.08, 9.45, 20.03], [-10.18, 7.57, 19.98], [-1.17, 2.33, 19.06], [-9.94, 9.29, 18.05], [-10.02, 7.37, 18.11], [-8.18, 7.56, 17.99], [-10.05, 9.29, 15.84]], "largest_force_eV_per_A": 0.059}, "notes_on_the_results": {"warnings": ["The joined cell has rearranged, moving an atom of Rh in LaRh by 2.2 Å and an atom of Pd in PdCoO₂ by 2.0 Å, and another search could end elsewhere.", "The crystals have begun to react or mix, and the values include that. These atoms have lost at least half of their shortest bonds to their own crystal, and are bonded to the other: 1 Pd of PdCoO₂ (from O to Rh).", "In the joined cell, through much of the slab of LaRh, some distances between neighbours have changed by about 0.6 Å beyond any strain, so it may no longer have the structure that is named."]}, "run_times": ["structure search with the learned potential PET-MAD and D3 (136 atoms): 376 s on 16 vCPUs (AMD EPYC).", "r²SCAN+rVV10 relaxation of a slab in our DFT code, 5 runs (40 to 136 atoms): 106 to 2,723 s each on 16 vCPUs (AMD EPYC, Intel Xeon).", "r²SCAN+rVV10 single point of a slab in our DFT code, 5 runs (40 to 136 atoms): 39 to 393 s each on 16 vCPUs (AMD EPYC, Intel Xeon)."]}